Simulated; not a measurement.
{"formula": "LiPdAu2O4", "space_group": "C2/m", "property": "Bader charges", "method": {"name": "r²SCAN, with Bader's analysis of the density", "program": "our DFT code", "known_error": "In our tests on over 100 crystals, our DFT code's and VASP's mean charges of an element differed by 0.01 e in the median, and by about 0.3 e at most, in perchlorates, where our DFT code's match a calculation with all the electrons."}, "notes": ["A Bader charge is not an oxidation state: in a salt it's usually smaller, and in an alloy it also counts how the atoms share the space.", "Our own script averages the atoms' charges, and gives any maximum of the density on a bond between two like atoms of a non-metal or metalloid to those atoms.", "Electrons between the atoms, as in an electride, count as an atom's unless the density has a maximum there.", "The values leave out spin–orbit coupling."], "structure": {"cell": {"a": 12.186, "b": 3.048, "c": 5.128, "beta": 97.7}, "sites": [["Li", "2a", 0, 0, 0], ["Pd", "2d", 0, 0.5, 0.5], ["Au", "4i", 0.2513, 0, 0.7367], ["O", "4i", 0.0843, 0, 0.6896], ["O", "4i", 0.4134, 0, 0.8046]], "relaxed_in": "r²SCAN", "starting_structure": "a calculated one, made by putting other elements into a structure from the Materials Project or the Crystallography Open Database and relaxing it with the learned potential PET-OMat"}, "values": {"mean_charges_e": {"Li": 0.9, "Pd": 1.49, "Au": 0.62, "O": -0.91}, "mean_basin_volumes_Å3": {"Li": 2.7, "Pd": 10.9, "Au": 18.2, "O": 11.1}}, "ground_state": {"method": "r²SCAN", "program": "our DFT code", "energy_above_hull_meV_per_atom": 25, "magnetic_order": "none"}, "run_times": {"this_property": ["Our DFT code, r²SCAN single point with Bader charges (8 atoms, 1,024 k-points): 11 s on 16 vCPUs (Intel Xeon)."]}}